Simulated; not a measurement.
{"subject": "Segregation of B in place of Si to the (131) twin boundary of TiSi2 (C54)", "series": ["Guests in place of Si at the (131) twin boundary of TiSi2 (C54), in which the guest changes", "B in place of Si at the grain boundaries of TiSi2 (C54), in which the boundary changes"], "method": "Plane-wave PAW r²SCAN, at a cutoff of 360 eV, with no spin–orbit coupling, zero-point energy or entropy. The periodic cell has 144 sites and one guest for every 0.73 nm² of the boundary, 8.3 Å from its images. Its size is fixed, and its second boundary, whose atoms are held, is 13.7 Å away. The learned potential PET-MAD proposed forms at the boundary from 75 starts. r²SCAN relaxed 6 of those forms, mostly the likeliest to be lowest. The perfect crystal, in a cell of 96 sites, was searched likewise. Throughout, the perfect crystal included, the guest replaces one Si atom. It may prefer another sort of site, which isn't compared here. A guest beside a vacancy wasn't tried, and a large one may lie lower there. Relaxations ran to 0.015 eV/Å, looser than the program's default, on 5 k-points with a Gaussian smearing of 0.25 eV. Each energy is a single point on 27 k-points, at a smearing of 0.15 eV, with a search for lower electronic states, extrapolated to no smearing. In those the program solves a few k-points and interpolates to the rest, which isn't its default, and the search's trials take a coarser mesh. The other cells' meshes are about as dense. The other methods are such single points on r²SCAN's lowest structures, scaled to their own volume of TiSi2: PBEsol (330 eV, lengths × 0.996) and RPBE (330 eV, lengths × 1.0114). Neighbours are an element's atoms up to 1.25 times as far as its nearest. A segregation energy is a form's energy less that of the guest's lowest form in the perfect crystal, so a negative one means that the boundary binds it. Whether the guest would dissolve or precipitate isn't tested.", "known_errors": "In our tests on 6 cases in conducting compounds, twice the area moved the lowest segregation energy by 0.03 eV on average (3% of the mean size, and at most 0.05 eV), and the change in the work of separation by 0.02 eV on average (2% of the mean size, and at most 0.03 eV). Harder searches on other potentials found a form over 0.05 eV lower, in the bulk or at the boundary, in 1 of 20 random cases, and on the faces in 1 of 20. The wider cells were of NiAl, RuAl and TiN, the searches were in those, ZrN and TaN, and neither had a silicide or an antisite.", "lab_check": "Too few measurements could be compared to pass or fail our segregation energies in conducting compounds. Against the only one, a loosely measured free energy in NiAl, r²SCAN bound the guest too strongly, by 438% of the measured size.", "clean_boundary": {"method": "r²SCAN", "crystal": "C54", "disorientation_deg": 66.71, "energy_J_m2": 0.543, "excess_volume_A": -0.03, "work_of_separation_J_m2": 3.09, "roomiest_hole_radius_A": 1.89, "roomiest_hole_radius_in_the_bulk_A": 1.74, "repeat_in_coincidence_cells": 1, "found_by": "A search of 1,175 trials on interatomic potentials, ranked by the learned PET-MAD, varied the grains' slide, the boundary's number of atoms and its repeat, at the crystal's composition. r²SCAN relaxed the lowest candidates, and this is the lowest of those that ended soundly, or the simplest that ties with it."}, "in_the_perfect_crystal": [{"form": "in place of Si", "r²SCAN": {"site_without_the_guest": {"neighbours": "5 Si at a mean 2.66 Å and 5 Ti at a mean 2.67 Å", "Voronoi_volume_A3": 13.9}, "guest_to_neighbours_A": {"Si": [2.34, 2.34, 2.54, 2.75, 2.75], "Ti": [2.48, 2.48, 2.72, 2.72, 2.75]}, "guest_Voronoi_volume_A3": 12.8, "largest_move_of_the_host_A": 0.17, "guest_Bader_charge_e": -0.91}}], "at_the_boundary": [{"form": "in place of Si, 2.2 Å from the plane", "such_places_per_nm2": 2.74, "r²SCAN": {"site_without_the_guest": {"neighbours": "5 Si at a mean 2.77 Å and 5 Ti at a mean 2.58 Å", "Voronoi_volume_A3": 14.0}, "guest_off_that_site_A": 0.81, "guest_to_neighbours_A": {"Si": [2.05, 2.08, 2.24], "Ti": [2.4, 2.51, 2.51, 2.58]}, "guest_Voronoi_volume_A3": 12.2, "largest_move_of_the_host_A": 0.18, "guest_Bader_charge_e": -1.65, "segregation_energy_eV": -1.08}}, {"form": "in place of Si, 1.0 Å from the plane (the tightest site)", "such_places_per_nm2": 2.74, "r²SCAN": {"site_without_the_guest": {"neighbours": "6 Si at a mean 2.69 Å and 5 Ti at a mean 2.66 Å", "Voronoi_volume_A3": 13.6}, "guest_off_that_site_A": 1.02, "guest_to_neighbours_A": {"Si": [1.99, 2.0], "Ti": [2.37, 2.48, 2.52, 2.52, 2.54]}, "guest_Voronoi_volume_A3": 12.6, "largest_move_of_the_host_A": 0.17, "guest_Bader_charge_e": -1.89, "segregation_energy_eV": -0.8}}, {"form": "in place of Si, 0.4 Å from the plane", "such_places_per_nm2": 2.74, "r²SCAN": {"site_without_the_guest": {"neighbours": "5 Si at a mean 2.80 Å and 6 Ti at a mean 2.63 Å", "Voronoi_volume_A3": 14.1}, "guest_to_neighbours_A": {"Si": [2.21, 2.32, 2.62], "Ti": [2.37, 2.4, 2.46, 2.57, 2.67, 2.8]}, "guest_Voronoi_volume_A3": 12.3, "largest_move_of_the_host_A": 0.31, "guest_Bader_charge_e": -1.22, "segregation_energy_eV": -0.79}}, {"form": "in place of Si, 1.1 Å from the plane", "such_places_per_nm2": 2.74, "r²SCAN": {"site_without_the_guest": {"neighbours": "4 Si at a mean 2.61 Å and 5 Ti at a mean 2.61 Å", "Voronoi_volume_A3": 13.8}, "guest_to_neighbours_A": {"Si": [2.19, 2.29, 2.32], "Ti": [2.42, 2.49, 2.56, 2.63, 2.69]}, "guest_Voronoi_volume_A3": 12.3, "largest_move_of_the_host_A": 0.28, "guest_Bader_charge_e": -1.17, "segregation_energy_eV": -0.65}}, {"form": "in place of Si, 0.2 Å from the plane (the roomiest site)", "such_places_per_nm2": 2.74, "r²SCAN": {"site_without_the_guest": {"neighbours": "5 Si at a mean 2.64 Å and 4 Ti at a mean 2.63 Å", "Voronoi_volume_A3": 14.2}, "guest_off_that_site_A": 1.04, "guest_to_neighbours_A": {"Si": [2.23, 2.25, 2.32, 2.33, 2.42], "Ti": [2.34, 2.52, 2.61]}, "guest_Voronoi_volume_A3": 12.2, "largest_move_of_the_host_A": 0.27, "guest_Bader_charge_e": -1.14, "segregation_energy_eV": -0.38}}, {"form": "off its site, on the plane, with one Si site left empty 2.2 Å away", "such_places_per_nm2": 2.74, "r²SCAN": {"site_without_the_guest": {"neighbours": "6 Si at a mean 2.68 Å and 4 Ti at a mean 2.67 Å", "Voronoi_volume_A3": 14.1}, "guest_off_that_site_A": 2.19, "guest_to_neighbours_A": {"Si": [1.96, 1.99, 2.16, 2.24], "Ti": [2.23, 2.42, 2.71]}, "guest_Voronoi_volume_A3": 11.8, "largest_move_of_the_host_A": 0.5, "guest_Bader_charge_e": -2.02, "segregation_energy_eV": -0.29}}], "lowest_form": {"segregation_energy_eV": {"r²SCAN": -1.08, "PBEsol": -0.85, "RPBE": -0.92}, "agreement": "The methods agree on the sign. In r²SCAN, PBEsol and RPBE the boundary binds the guest. They span 0.23 eV, or 21% of the largest."}, "cohesion": {"method": "The cell is parted at the weakest cut that was found for the clean boundary (others may be as weak) by 13 Å of vacuum, with a dipole correction, and relaxed. The change in the work of separation is the guest's energy on the faces less that in its lowest form at the boundary (Rice and Wang's measure), so a positive one strengthens it and a negative one embrittles it. This is ideal brittle parting, with no plasticity, and it matters only as far as the guest gathers there. r²SCAN relaxed 4 of the potential's forms on the faces.", "lab_check": "Too few measurements could be compared to pass or fail our changes to cohesion in conducting compounds. r²SCAN had the right sign for 0 of 2 guests that mechanical tests find to strengthen NiAl's boundaries, or for 2 of 2 with the guest left where the cut finds it. No other compound was checked.", "with_the_guest_in_its_lowest_form_on_or_just_under_either_face": {"form": "0.6 Å beneath the outermost plane of a face that ends in Si and Ti, with one Si site left empty 3.2 Å away", "r²SCAN": {"site_without_the_guest": {"neighbours": "4 Si at a mean 2.57 Å and 3 Ti at a mean 2.70 Å"}, "guest_off_that_site_A": 3.16, "guest_to_neighbours_A": {"Si": [2.0, 2.13, 2.17], "Ti": [2.34, 2.37, 2.49, 2.51]}, "guest_Voronoi_volume_A3": 12.2, "largest_move_of_the_host_A": 1.31, "guest_Bader_charge_e": -1.69, "change_in_work_function_eV": 0.04, "segregation_energy_eV": -1.19}, "change_in_work_of_separation_eV_per_guest": {"r²SCAN": -0.1, "PBEsol": -0.09, "RPBE": -0.14}, "at_this_coverage": {"r²SCAN": {"J_m2": -0.02, "percent_of_the_clean_work": -0.7}}, "agreement": "The methods agree on the sign. In r²SCAN, PBEsol and RPBE it lowers the work of separation of the boundary. They span 0.05 eV, or 36% of the largest."}, "with_the_guest_left_where_that_cut_finds_it": {"form": "in place of Si, 1.1 Å beneath the outermost plane of a face that ends in Si and Ti, though open to the vacuum", "r²SCAN": {"site_without_the_guest": {"neighbours": "4 Ti at a mean 2.64 Å and 5 Si at a mean 2.84 Å"}, "guest_off_that_site_A": 1.37, "guest_to_neighbours_A": {"Si": [2.01, 2.07, 2.12], "Ti": [2.41, 2.42, 2.52, 2.72, 2.92]}, "largest_move_of_the_host_A": 0.27, "guest_Bader_charge_e": -1.95, "change_in_work_function_eV": -0.18, "segregation_energy_eV": -0.98}, "change_in_work_of_separation_eV_per_guest": {"r²SCAN": 0.11, "PBEsol": 0.02, "RPBE": 0.05}, "at_this_coverage": {"r²SCAN": {"J_m2": 0.02, "percent_of_the_clean_work": 0.8}}, "agreement": "In r²SCAN it raises the work of this parting, which isn't the easiest. In PBEsol and RPBE the value is within 0.05 eV of zero. They span 0.09 eV, or 82% of the largest."}}, "structure": {"about": "The lowest form at the boundary, relaxed in r²SCAN, in Å, from the guest outwards. The boundary is normal to z.", "cell": [[6.264, 7.484, 0.0], [-3.506, 7.484, 0.0], [0.0, 0.0, 27.433]], "atoms": "B 0.00 0.00 0.00; Si 1.18 1.59 0.53; Si -1.39 0.45 -1.47; Si 1.20 0.06 -1.88; Ti -0.10 -2.02 -1.29; Ti -1.28 1.97 0.86; Ti 2.30 -0.87 0.47; Ti -2.39 -0.86 0.43; Ti -0.15 0.20 3.05; Ti 0.01 2.57 -1.91; Si 1.08 -3.15 0.80; Si 2.26 0.66 2.68; Si -1.43 -1.99 2.68; Si -1.36 -3.32 0.52; Si -2.63 0.66 2.63; Si 3.58 0.43 -1.37; Si 0.97 -2.16 3.05; Si 2.35 -2.44 -1.93; Si -1.26 -1.03 -3.59; Si -2.53 -2.45 -1.93; Si 2.45 2.94 -1.30; Si 0.01 4.15 0.50; Si -3.76 0.07 -1.91; Ti 3.63 1.98 0.91; Ti 1.15 3.08 2.67; Si 0.01 1.04 -4.25; Si -1.28 2.66 3.33; Ti 1.18 -1.42 -4.18; Ti 2.44 1.44 -3.61; Ti -2.44 1.44 -3.63; Si 1.06 -4.52 -1.34; Si 2.49 4.37 0.82; Si -0.10 -3.56 -3.66; Ti -0.24 -4.43 2.66; Si 3.63 -1.04 -3.58; Si 1.09 1.52 4.94; Ti -1.38 -4.92 -1.93; Ti 2.31 -0.94 4.87; Si 1.28 3.92 -3.65; Si 3.60 2.65 3.37; Ti -2.59 -0.93 4.88; Si -1.16 3.58 -4.16; Si -0.14 -1.30 5.48; Ti 4.72 0.18 3.20; Ti 1.28 5.41 -1.32; Si -1.33 1.21 5.43; Ti -3.70 -1.43 -4.20; Si -0.20 -5.86 0.38; Si -1.42 -3.37 4.88; Si -0.03 5.48 2.70; Si -2.54 -3.91 -4.16; Si -0.03 4.09 4.90; Si -2.43 -0.09 -5.96; Si 2.46 -0.09 -5.95; Si 0.02 -0.42 -6.45; Si 1.29 2.45 -5.89; Ti -1.27 -2.56 -5.92; Si 2.36 5.27 3.17; Si 3.55 1.20 5.47; Ti 1.03 -3.80 5.44; Ti -1.15 2.06 -6.47; Ti 2.40 3.66 5.47; Si 1.34 7.02 0.72; Si 1.17 -2.95 -6.50; Si 1.12 0.05 7.18; Ti -0.06 2.52 7.21; Ti 0.11 4.93 -5.92; Si -0.27 -5.94 4.98; Si -0.09 -5.04 -5.90; Ti 3.73 2.06 -6.48; Si -1.38 -6.45 -4.26; Ti -1.32 -0.34 7.76; Si 2.27 -2.48 7.24; Si -2.61 -2.48 7.24; Si -3.77 0.05 7.20; Si -0.16 -2.81 7.73; Si 2.55 4.53 -6.50; Si 1.24 6.15 5.53; Ti 1.28 0.92 -8.23; Si 2.39 2.13 7.80; Si -2.50 2.14 7.79; Ti 3.56 -0.34 7.77; Si 2.45 -1.57 -8.17; Si -2.44 -1.57 -8.17; Ti -1.43 -4.96 7.22; Si -1.16 0.49 -8.80; Si 0.14 3.38 -8.24; Ti -3.60 0.92 -8.23; Ti 0.01 -1.96 -8.84; Si 1.21 4.66 7.74; Si -1.24 -4.11 -8.24; Si -2.30 3.05 -8.74; Si 3.72 0.49 -8.80; Si -0.06 1.00 9.53; Si 2.59 3.05 -8.74; Si 1.40 7.06 -6.45; Ti 1.10 -1.47 9.50; Si -1.22 3.54 9.44; Ti -3.78 -1.47 9.50; Si 2.39 0.65 10.03; Si -1.34 -1.86 10.10; Si -2.50 0.66 10.03; Ti 1.39 5.52 -8.85; Si 0.09 1.94 -10.35; Si -2.61 -3.94 9.45; Ti 1.22 3.14 10.07; Si 1.35 -0.68 -10.55; Ti -0.16 -4.34 10.06; Si -1.14 -0.88 -11.02; Si -3.53 -0.68 -10.55; Ti -2.38 -3.07 -10.51; Ti -2.34 1.51 -11.06; Ti -1.00 4.42 -10.51; Ti 2.55 1.51 -11.06; Si 0.04 5.62 10.10; Si -1.44 -6.48 9.53; Si 0.10 -3.58 -11.07; Si 3.75 -0.88 -11.02; Si -0.07 -0.47 11.77; Si -1.29 -5.54 -10.35; Si 1.48 3.90 -11.07; Ti -1.23 2.01 11.76; Si 1.12 -2.99 11.79; Ti 3.65 2.01 11.77; Si 1.21 1.62 12.36; Ti 2.38 -0.85 12.39; Ti -2.51 -0.85 12.39; Si -1.31 -3.35 12.29; Si 2.50 4.50 11.80; Si 1.18 0.24 -12.90; Si 0.07 4.14 12.30; Ti 0.05 2.61 -12.82; Si -1.23 0.44 -13.23; Si -3.70 0.23 -12.90; Ti -0.12 -2.02 -13.28; Si 2.31 -2.50 -13.01; Si -2.58 -2.50 -13.01; Si -0.17 -5.86 12.36; Si 3.66 0.43 -13.23; Si 1.31 7.01 11.77; Ti -1.33 -4.87 -12.82; Si -2.41 2.92 -13.36; Si 2.47 2.92 -13.36; Ti 1.25 5.46 -13.28"}, "run_times": ["relaxations with the learned potential PET-MAD, which propose the guest's sites, 3 runs (96 to 144 atoms): 76 to 397 s each on 16 vCPUs (AMD EPYC).", "r²SCAN relaxation, 20 runs (96 to 144 atoms): 70 to 511 s each on 8 vCPUs (AMD EPYC, Intel Xeon).", "r²SCAN single point, with a search for lower electronic states, in the DFT code, 2 runs (96 atoms): 284 to 372 s each on 8 vCPUs (AMD EPYC).", "PBEsol stresses of the perfect crystal, for its lattice, in the DFT code (6 atoms): 76 s on 16 vCPUs (AMD EPYC).", "PBEsol single point, with a search for lower electronic states, in the DFT code, 2 runs (96 atoms): 139 to 220 s each on 8 vCPUs (AMD EPYC).", "RPBE stresses of the perfect crystal, for its lattice, in the DFT code (6 atoms): 59 s on 16 vCPUs (AMD EPYC).", "RPBE single point, with a search for lower electronic states, in the DFT code, 2 runs (96 atoms): 164 to 165 s each on 8 vCPUs (AMD EPYC, Intel Xeon).", "r²SCAN single point, with a search for lower electronic states, in the DFT code, 5 runs (144 atoms): 28 to 53 s each on one H200.", "r²SCAN single point, with a search for lower electronic states, in the DFT code, 6 runs (144 atoms): 306 to 469 s each on 16 vCPUs (AMD EPYC, Intel Xeon).", "PBEsol single point, with a search for lower electronic states, in the DFT code (144 atoms): 269 s on 16 vCPUs (AMD EPYC).", "PBEsol single point, with a search for lower electronic states, in the DFT code, 3 runs (144 atoms): 16 to 24 s each on one H200.", "RPBE single point, with a search for lower electronic states, in the DFT code (144 atoms): 147 s on 16 vCPUs (AMD EPYC).", "RPBE single point, with a search for lower electronic states, in the DFT code, 4 runs (144 atoms): 17 to 24 s each on one H200.", "PBEsol single point, with a search for lower electronic states, in the DFT code (144 atoms): 26 s on one H100."]}